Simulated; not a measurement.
{"formula": "HgMnTe2", "space_group": "R3m", "property": "orbital make-up of the electronic states", "method": {"name": "r²SCAN+rVV10, with Löwdin's projections of the states", "program": "our DFT code", "known_error": "In our tests on 61 crystals, our DFT code and VASP agreed within 0.05 eV on a centre and 1 point on a share nine times in ten, but another choice of orbitals often changes a share by 10 to 60% of itself, and typically moves a centre by 0.1 eV, or by 0.3 for an early metal's d and 0.7 for a metal's p."}, "notes": ["Our DFT code projects the states on free atoms' orbitals, made orthogonal by Löwdin's method, and our own script averages over energy, so counts and shares are approximate.", "A shell's centre is the mean energy of the middle 80% of its filled states, over all its element's atoms, and its marks are the means around their 10% and 90% points. Its count includes its share of the bonds, so a formally empty shell has one too.", "Energies are from the Fermi level, and states are counted down to −12 eV, or −17 for Hg 5d, Te 5s and Te 5p. A shell may have gaps between its marks, so its centre is a mean and needn't be a level. Weight in a distant band can pull a mark far out, and the centre too.", "Densities of states are of both spins, and are converged to about 5%, except beside narrow peaks and in dips. Those at the Fermi level are averaged over about 0.1 eV, so beside a steep edge they take in its tail.", "The rest of the states lies in shells that aren't named, such as most elements' outer s, or in no orbital, as between the atoms. Most metals' empty p shells aren't projected on, so their neighbours' counts and shares take in part of that weight.", "These states are calculated without spin–orbit coupling, which would split Hg 5d and Te 5p.", "The remaining notes are on the crystal's structure and ground state.", "r²SCAN+rVV10 can give a metal moments that are too large, or that the real one lacks, and can choose the wrong order."], "caution": "The crystal's structure or ground state is in some doubt; see the notes after the results.", "structure": {"cell": {"a": 3.9, "c": 24.53}, "sites": [["Hg", "3a", 0, 0, 0], ["Mn", "3a", 0, 0, 0.1683], ["Te", "3a", 0, 0, 0.5636], ["Te", "3a", 0, 0, 0.7722]], "relaxed_in": "r²SCAN+rVV10", "starting_structure": "a calculated one from the Alexandria database"}, "values": {"filled_shells": {"Hg 5d": {"electrons_per_atom": 10.0, "centre_eV": -6.23, "lower_mark_eV": -6.4, "upper_mark_eV": -5.9}, "Mn 3d": {"electrons_per_atom": 5.5, "centre_eV": -3.46, "lower_mark_eV": -4.7, "upper_mark_eV": -1.8}, "Te 5s": {"electrons_per_atom": 1.9, "centre_eV": -11.46, "lower_mark_eV": -12.4, "upper_mark_eV": -8.1}, "Te 5p": {"electrons_per_atom": 4.5, "centre_eV": -3.05, "lower_mark_eV": -5.4, "upper_mark_eV": -0.9}}, "states_at_the_fermi_level_per_eV_per_atom": 0.4, "mean_states_per_eV_per_atom_in_ranges_from_the_fermi_level": {"−1.5 to 0 eV": 0.49, "−0.3 to 0 eV": 0.37, "0 to 0.3 eV": 0.41, "0 to 1.5 eV": 0.52}, "shares_at_the_fermi_level_percent": {"Te 5p": 67, "Mn 3d": 17, "Te 5s": 1, "Hg 5d": 1, "the rest": 15}, "states_at_the_fermi_level_per_eV_per_atom_of_its_element": {"Hg 5d": 0.009, "Mn 3d": 0.27, "Te 5s": 0.009, "Te 5p": 0.53}}, "ground_state": {"method": "r²SCAN+rVV10", "program": "our DFT code", "energy_above_hull_meV_per_atom": 103, "magnetic_order": "ferromagnetic"}, "notes_on_the_results": {"notes": ["Within 1.5 eV of the Fermi level the density of states, per eV and atom and averaged over about 0.1 eV, is highest (0.87) at +1.20 eV. Within 1.5 eV of the Fermi level it is lowest (0.27) at −0.40 eV.", "The remaining notes are on the crystal's structure and ground state.", "The crystal's relaxation moved far from the starting structure.", "The crystal's strongest bonds, judged by their lengths, formed layers before its relaxation, and now form a three-dimensional network.", "Another structure of this formula, one built by analogy with a form of CdMnTe₂, in space group R3m too but with its atoms arranged differently, lies 80 meV per atom below the crystal."]}, "run_times": {"this_property": ["Our DFT code, r²SCAN+rVV10 single point with density of states (4 atoms, 11×11×11 k-mesh, 20×20×20 k-mesh for the density of states, spin-polarised): 79 s on 16 vCPUs (Intel Xeon)."]}}